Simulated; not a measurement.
{"formula": "C12H10N2NiO4", "space_group": "C2/c", "property": "magnetic ground state among collinear orders", "method": {"name": "r²SCAN+rVV10", "program": "dft", "known_error": "On insulators without a U in our tests, it told rightly whether a magnet has a net moment or is an antiferromagnet in 124 of 135, missed measured ordered moments by 0.4 μB on average, and gave an order to 9 of 22 that really have none. Its competing phases and elements may have used one too. Put on one zero, their energies agreed within 0.13 meV per atom in nine of ten, but about one magnetic run in fifty ended in another state."}, "notes": ["The moments are spins alone, and a site's is that within a sphere whose radius is about 0.4 of its atom's shortest bond.", "A label such as O1 counts that element's sites, in the structure's order.", "Without a U, the gap in r²SCAN+rVV10 of a compound with moments on an open d shell can be several times too narrow."], "caution": "Some of these results are doubtful; see the notes after them.", "structure": {"cell": {"a": 14.065, "b": 10.445, "c": 8.633, "beta": 89.71}, "sites": [["N", "8f", 0.0907, 0.22, 0.155], ["H", "8f", -0.0071, 0.1702, 0.9893], ["H", "8f", 0.1003, 0.015, 0.8556], ["H", "8f", 0.1971, 0.2614, 0.31], ["H", "8f", 0.1869, 0.3935, 0.8056], ["H", "8f", 0.2354, 0.5178, 0.0394], ["Ni", "4e", 0, 0.3517, 0.25], ["C", "8f", 0.0445, 0.4642, 0.5301], ["C", "8f", 0.0644, 0.1526, 0.0302], ["C", "8f", 0.1246, 0.0666, 0.9568], ["C", "8f", 0.1791, 0.2039, 0.2097], ["C", "8f", 0.2155, 0.0484, 0.0151], ["C", "8f", 0.2432, 0.1187, 0.1439], ["O", "8f", 0.0751, 0.3721, 0.4504], ["O", "8f", 0.0802, 0.4965, 0.1538]], "relaxed_in": "r²SCAN+rVV10", "starting_structure": "a measured one from the Crystallography Open Database"}, "values": {"magnetic_order": "antiferromagnetic", "kind_of_order_is_decided_in_this_method": true, "net_moment_μB_per_formula_unit": 0.0, "site_moments_μB": {"N": [0.04, -0.04], "Ni": [1.64, -1.64], "O1": [0.04, -0.04], "O2": [0.04, -0.04]}, "list_of_orders": [{"order": "the ground state's order (spins opposed in all of the Ni–Ni pairs at 5.32 Å and all at 8.50 Å)", "energy_meV_per_magnetic_atom": -20}, {"order": "spins opposed in all of the Ni–Ni pairs at 5.32 Å and half at 8.50 Å", "energy_meV_per_magnetic_atom": -20}, {"order": "spins opposed in all of the Ni–Ni pairs at 5.32 Å and none at 8.50 Å", "energy_meV_per_magnetic_atom": -20}, {"order": "spins opposed in half of the Ni–Ni pairs at 5.32 Å and all at 8.50 Å", "energy_meV_per_magnetic_atom": -10.2}, {"order": "parallel spins", "energy_meV_per_magnetic_atom": 0}]}, "ground_state": {"method": "r²SCAN+rVV10", "program": "dft", "energy_above_hull_meV_per_atom": 190}, "notes_on_the_results": {"notes": ["By their coarse meshes of k-points, the list's energies can be several meV off.", "Its volume ends 6% smaller than in the measured structure from which it began. The calculation leaves out thermal and zero-point expansion.", "Spins are opposed in all of the Ni–Ni pairs at 5.31 Å. The spins form alternating (001) layers, 4.3 Å apart.", "This is the lowest state found from ten collinear starts. The list's distances and energies, per Ni, are from rougher runs with fewer k-points, on the structure relaxed from parallel spins. With the two compared states relaxed and with the full k-points, this state lies 20 meV per Ni below parallel spins. The list leaves out further states, from −10.1 up."]}}